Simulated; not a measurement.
{"film": "amorphous In₂O₃", "guest": "Re", "charge": "+6", "method": "Plane-wave PAW DFT in our DFT code, at Γ, in fixed periodic cells with one added atom of the guest. Many starts were proposed by a learned potential, and r²SCAN found every structure here, with a cutoff of 330 eV, coarse grids and a held total spin. Energies are single points at those structures, with a free spin and the program's search for lower electronic states, in r²SCAN, r²SCAN+rVV10 and PBEsol at 570 eV, and in HSE06 and DD-PBE0 at 510 eV. (The cutoffs are smooth, and the program's warnings quote their upper ends, 10% higher.) Another method may prefer another site, spin or path than r²SCAN's. DD-PBE0 is PBE0 with 1/ε∞ of exact exchange, here 0.23. A full shell with a wide gap was tested for a magnetic state only in r²SCAN. There is no spin–orbit coupling, and no thermal or zero-point term. A cell's highest filled and lowest empty Kohn–Sham levels are given where they lie at the guest, shifted for its images, which can put them outside the gap.", "cells": "The film is modelled by 6 periodic cells, with no surface, which were chosen from 8 for a low energy and a wide gap. First the learned potential PET-MAD-S 1.6 quenched them from the melt at a median rate of about 60 K/ps, with springs to keep hot anions from pairing. r²SCAN, in an earlier build of our DFT code, then aged each by keeping whichever of over 100 local disturbances lowered it, and r²SCAN+rVV10 relaxed it to zero stress. This record uses 2 of them.", "check_against_measurements": "This film and charge haven't been checked. In the method's main check, which it missed, singly charged ions' barriers in SiO₂ and As₂Se₃ were about a quarter too low. Six looser comparisons were from 56% too low to 31% too high, and four disputed or doubtful measurements were missed by factors of 2 to 9.", "known_errors": "Cells' barriers scatter by a median 21% of their mean. A missed chain leaves a barrier too high, and a missed site too low. Searched twice as hard from another seed, 11 barriers under 2.8 eV moved by a mean of 7% (37% at worst). Higher ones are usually too high: 11 moved by a mean of 12% (39% at worst), mostly downwards. The RPA, at r²SCAN's structures, differed from 113 full shells' barriers by a mean of 4%, and VASP's r²SCAN from 14 barriers by 1%. In cells four times as large, 9 barriers at charge +1 moved by a mean of 1.4%, and 3 other saddles weren't found again. Real films have rarer and deeper traps, and other defects, than a few small cells do.", "film_alone": {"atoms_in_a_cell": {"In": 42, "O": 63}, "density_g_per_cm3": 7.13, "r²SCAN_permittivity_at_Γ_as_a_median_of_three_cells": {"static": 15.25, "optical": 4.4}, "gap_at_Γ_eV": {"r²SCAN": 1.14, "r²SCAN+rVV10": 1.1, "PBEsol": 0.56, "HSE06": 2.1, "DD-PBE0": 2.64}}, "definitions": "A cell's barrier is the highest top on the lowest chain of hops found that takes the guest from its lowest site to a site at least 10 Å away, and counts from the lowest site. The search, in r²SCAN, pulled the guest from the low sites in many directions, ran elastic bands between some of them, converged the saddles that mattered, and relaxed to both sides of each. The other methods were run only at the first site and r²SCAN's one or two highest tops, so they can miss their own highest. It's that atom's own barrier, with no field and no other defect. The charge is the whole cell's, and the barrier has no correction for its images. The film's strain energy is that of its atoms as they stand, with the guest taken away, over the untouched film. Its lasting change compares the last site with the first, each emptied and relaxed. Two of the film's atoms count as bonded up to 0.33 Å over their covalent radii's sum, unless both are Si, Ge, B or P and they share two or more N, O or C neighbours. A bond is listed as broken or made only if their distance also changes by over 0.5 Å, and a metal's contacts with metals, Si or Ge aren't listed.", "mean_barrier_eV": {"r²SCAN": 7.36, "r²SCAN+rVV10": 7.33, "PBEsol": 6.71, "HSE06": 7.41, "DD-PBE0": 7.39}, "methods_spread_percent_of_r²SCAN's": 10, "methods_agree_on_the_cells'_order": true, "rates": {"about": "log₁₀ of the rate a second of such a move, from each method's mean barrier, with an assumed prefactor of 10¹³ a second, no field, and the film and the charge unchanged. An error of 0.2 eV is 1.5 powers of ten at 400 °C.", "100 °C": {"r²SCAN": -86.4, "r²SCAN+rVV10": -86.0, "PBEsol": -77.6, "HSE06": -87.1, "DD-PBE0": -86.8, "r²SCAN's_slowest_and_fastest_cells": [-91.9, -80.9]}, "400 °C": {"r²SCAN": -42.1, "r²SCAN+rVV10": -41.9, "PBEsol": -37.2, "HSE06": -42.5, "DD-PBE0": -42.3, "r²SCAN's_slowest_and_fastest_cells": [-45.2, -39.1]}}, "by_cell": {"cell 1": {"search": "132 pulls and 7 bands met 166 sites and 4 converged saddles, in 8,814 force calls, of which the last 5,541 gained little or nothing.", "barrier_eV": {"r²SCAN+rVV10": 7.73, "PBEsol": 7.18, "HSE06": 7.88, "DD-PBE0": 7.85}, "r²SCAN": {"lowest_site": {"film's_bonds_changed": {"broken": {"In–O": 20}, "made": {"In–O": 16}}, "neighbours_Å": "O 1.77, O 1.78, O 1.88, O 1.90, O 1.90, O 2.10", "guest's_Bader_charge_e": 3.09, "cell's_moment_μB": 0.99, "guest's_Hirshfeld_moment_μB": 0.02, "film's_strain_energy_eV": 16.29, "atoms_within_3.6_Å_of_the_guest_xyz": "O 0.20 1.47 -0.98; O -1.37 -0.78 -0.83; O -0.80 0.92 1.43; O 1.63 0.12 0.97; O 1.18 -0.93 -1.18; O -0.18 -1.64 1.30; In 0.41 -0.24 2.88; In 2.07 0.44 -2.58; In 3.12 -1.30 -0.21; In -2.76 0.57 -1.92; In 2.68 2.01 0.75; O -2.27 2.38 -1.02; In -0.44 3.48 -0.37"}, "highest_top": {"distance_from_the_lowest_site_Å": 6.7, "film's_bonds_changed_since_then": {"broken": {"In–O": 35}, "made": {"In–O": 34}}, "neighbours_Å": "O 1.75, O 1.77, O 1.80, O 1.91, O 2.32, O 2.57", "guest's_Bader_charge_e": 2.78, "cell's_moment_μB": 1.0, "guest's_Hirshfeld_moment_μB": 0.29, "film's_strain_energy_eV": 19.06, "atoms_within_3.6_Å_of_the_guest_xyz": "O -0.13 -0.25 -1.72; O -0.28 -1.44 1.00; O 1.58 0.63 0.59; O -0.43 1.83 -0.30; O -1.13 0.85 1.84; O -2.45 -0.69 -0.34; In 1.24 1.84 -1.64; O 2.20 -2.06 -0.41; In 1.97 -1.72 1.67; In -1.58 -2.08 -1.69; In 0.98 2.00 2.25; In -2.30 -0.72 2.27; O 1.41 -0.12 3.03; O 2.68 0.50 -2.25; O 0.37 -2.50 -2.48"}, "hops": [{"top_eV": 5.28, "top_is": "the highest point of a pull or a band, as no saddle converged", "neighbours_at_the_top_Å": "O 1.74, O 1.76, O 1.78, O 1.82, O 2.25, O 2.63", "next_site_eV": 2.23, "neighbours_there_Å": "O 1.76, O 1.78, O 1.80, O 1.86, O 2.01, O 2.20", "guest_moves_Å": 5.1, "film's_largest_move_Å": 2.4, "lesser_sites_passed": 8}, {"top_eV": 6.25, "top_is": "the highest point of a pull or a band, as no saddle converged", "neighbours_at_the_top_Å": "O 1.78, O 1.79, O 1.83, O 2.00, O 2.04, O 2.09", "next_site_eV": 2.54, "neighbours_there_Å": "O 1.77, O 1.83, O 1.87, O 1.90, O 1.92, O 2.02", "guest_moves_Å": 1.2, "film's_largest_move_Å": 1.2, "lesser_sites_passed": 1}, {"top_is": "the highest point of a pull or a band, as no saddle converged", "neighbours_at_the_top_Å": "O 1.75, O 1.77, O 1.80, O 1.91, O 2.32, O 2.57", "next_site_eV": 2.89, "neighbours_there_Å": "O 1.73, O 1.75, O 1.84, O 1.86, O 1.91, O 2.59", "guest_moves_Å": 2.8, "film's_largest_move_Å": 3.0, "lesser_sites_passed": 3}, {"top_eV": 5.58, "top_is": "the highest point of a pull or a band, as no saddle converged", "neighbours_at_the_top_Å": "O 1.77, O 1.83, O 1.85, O 1.91, O 1.98, O 2.34, O 2.63", "next_site_eV": 2.57, "neighbours_there_Å": "O 1.74, O 1.75, O 1.87, O 1.96, O 1.97, O 2.10", "guest_moves_Å": 0.9, "film's_largest_move_Å": 1.5, "lesser_sites_passed": 3}, {"top_eV": 6.87, "top_is": "the highest point of a pull or a band, as no saddle converged", "neighbours_at_the_top_Å": "O 1.70, O 1.76, O 1.79, O 1.87, O 2.35", "next_site_eV": 3.9, "neighbours_there_Å": "O 1.72, O 1.77, O 1.91, O 1.95, O 2.02, O 2.03", "guest_moves_Å": 1.1, "film's_largest_move_Å": 1.6, "lesser_sites_passed": 1}, {"top_eV": 7.07, "top_is": "the highest point of a pull or a band, as no saddle converged", "neighbours_at_the_top_Å": "O 1.72, O 1.74, O 1.81, O 2.03, O 2.06, O 2.27", "next_site_eV": 6.2, "neighbours_there_Å": "O 1.72, O 1.85, O 1.86, O 1.96, O 1.98, O 2.04", "guest_moves_Å": 1.6, "film's_largest_move_Å": 3.4, "lesser_sites_passed": 2}], "film's_bonds_changed_at_the_end": {"broken": {"In–O": 64}, "made": {"In–O": 68}}, "lasting_change_in_the_film_eV": 5.67}}, "cell 2": {"search": "129 pulls and 5 bands met 149 sites and 6 converged saddles, in 9,169 force calls, of which the last 5,864 gained little or nothing.", "barrier_eV": {"r²SCAN": 6.96, "r²SCAN+rVV10": 6.92, "PBEsol": 6.24, "HSE06": 6.93, "DD-PBE0": 6.92}, "r²SCAN": {"lowest_site": {"film's_bonds_changed": {"broken": {"In–O": 20}, "made": {"In–O": 15}}, "neighbours_Å": "O 1.72, O 1.76, O 1.77, O 1.91, O 1.93", "guest's_Bader_charge_e": 3.0, "cell's_moment_μB": 0.99, "guest's_Hirshfeld_moment_μB": 0.01, "film's_strain_energy_eV": 14.35, "atoms_within_3.6_Å_of_the_guest_xyz": "O -1.63 -0.15 -0.52; O 0.91 -0.94 -1.18; O 0.32 -1.09 1.36; O -0.08 1.45 1.24; O 0.61 1.50 -1.05; In 2.36 0.80 -2.08; In -0.61 1.53 -2.89; In -1.22 0.80 3.06; O -2.63 -0.46 2.12; In -0.86 3.36 0.04; In 1.62 -2.95 1.06"}, "highest_top": {"distance_from_the_lowest_site_Å": 7.4, "film's_bonds_changed_since_then": {"broken": {"In–O": 32}, "made": {"In–O": 31}}, "neighbours_Å": "O 1.71, O 1.80, O 1.88, O 2.07, O 2.09, O 2.21, O 2.27", "guest's_Bader_charge_e": 2.99, "cell's_moment_μB": 1.0, "guest's_Hirshfeld_moment_μB": 0.01, "film's_strain_energy_eV": 20.43, "atoms_within_3.6_Å_of_the_guest_xyz": "O 1.12 -1.00 0.82; O 0.60 1.70 0.04; O 0.88 -0.15 -1.66; O -0.72 0.95 1.70; O -1.39 0.80 -1.34; O -1.98 -0.72 0.65; O -0.55 -2.07 -0.76; In 0.36 1.96 -2.21; In 0.16 -3.05 1.26; In -0.52 -0.14 3.34; In 0.39 -2.17 -2.59; In -0.28 3.05 1.68; O 2.34 2.08 -1.55; In -3.19 1.03 1.14"}, "hops": [{"top_eV": 3.43, "top_is": "the highest point of a pull or a band, as no saddle converged", "neighbours_at_the_top_Å": "O 1.75, O 1.78, O 1.85, O 1.91, O 2.00, O 2.42", "next_site_eV": 2.01, "neighbours_there_Å": "O 1.76, O 1.76, O 1.80, O 1.88, O 2.08, O 2.13", "guest_moves_Å": 1.6, "film's_largest_move_Å": 1.9, "lesser_sites_passed": 1}, {"top_eV": 6.15, "top_is": "the highest point of a pull or a band, as no saddle converged", "neighbours_at_the_top_Å": "O 1.73, O 1.74, O 1.77, O 1.78, O 2.57", "next_site_eV": 2.92, "neighbours_there_Å": "O 1.75, O 1.76, O 1.79, O 1.99, O 2.00, O 2.13", "guest_moves_Å": 1.8, "film's_largest_move_Å": 2.3, "lesser_sites_passed": 5}, {"top_eV": 6.27, "neighbours_at_the_top_Å": "O 1.78, O 1.83, O 1.91, O 1.99, O 1.99, O 2.11, O 2.28", "next_site_eV": 4.01, "neighbours_there_Å": "O 1.75, O 1.79, O 1.83, O 1.93, O 1.98, O 2.09", "guest_moves_Å": 4.0, "film's_largest_move_Å": 3.8, "lesser_sites_passed": 2}, {"top_eV": 6.96, "top_is": "the highest point of a pull or a band, as no saddle converged", "neighbours_at_the_top_Å": "O 1.71, O 1.80, O 1.88, O 2.07, O 2.09, O 2.21, O 2.27", "next_site_eV": 3.08, "neighbours_there_Å": "O 1.77, O 1.80, O 1.80, O 1.87, O 1.91, O 2.16", "guest_moves_Å": 2.1, "film's_largest_move_Å": 3.0, "lesser_sites_passed": 2}, {"top_eV": 6.1, "top_is": "the highest point of a pull or a band, as no saddle converged", "neighbours_at_the_top_Å": "O 1.71, O 1.72, O 1.76, O 1.76", "next_site_eV": 2.58, "neighbours_there_Å": "O 1.73, O 1.75, O 1.87, O 1.88, O 1.99, O 2.18", "guest_moves_Å": 0.6, "film's_largest_move_Å": 1.3}, {"top_eV": 4.39, "top_is": "the highest point of a pull or a band, as no saddle converged", "neighbours_at_the_top_Å": "O 1.75, O 1.81, O 1.84, O 1.93, O 1.99, O 2.12", "next_site_eV": 2.64, "neighbours_there_Å": "O 1.80, O 1.81, O 1.88, O 1.91, O 1.92, O 1.96", "guest_moves_Å": 2.9, "film's_largest_move_Å": 2.3, "lesser_sites_passed": 2}], "film's_bonds_changed_at_the_end": {"broken": {"In–O": 43}, "made": {"In–O": 40}}, "lasting_change_in_the_film_eV": 2.17}}}, "doubts": ["Some of these results are doubtful; see the notes after them."], "notes_on_the_results": {"doubts": ["At the lowest site in cell 1, in r²SCAN, r²SCAN+rVV10, PBEsol, HSE06 and DD-PBE0, an electron lies in the film, away from the guest.", "At the lowest site in cell 1, the program questions the state or energy in HSE06 and DD-PBE0 (gap_may_close).", "At the highest top in cell 1, in PBEsol, an electron lies in the film, away from the guest.", "The highest top in cell 1 is the highest point of a pull or a band, as no saddle converged, so it's rough, and more often too high than too low.", "In cell 1 the guest leaves the film damaged, so a lower way probably exists, which may be a collective one.", "At the lowest site in cell 2, in r²SCAN, r²SCAN+rVV10, PBEsol, HSE06 and DD-PBE0, an electron lies in the film, away from the guest.", "At the lowest site in cell 2, the program questions the state or energy in HSE06 and DD-PBE0 (gap_may_close).", "At the highest top in cell 2, in r²SCAN, r²SCAN+rVV10, PBEsol, HSE06 and DD-PBE0, an electron lies in the film, away from the guest.", "At the highest top in cell 2, the program questions the state or energy in HSE06 and DD-PBE0 (gap_may_close).", "The highest top in cell 2 is the highest point of a pull or a band, as no saddle converged, so it's rough, and more often too high than too low.", "In cell 2 the guest leaves the film damaged, so a lower way probably exists, which may be a collective one."]}, "run_times": ["further relaxations at one charge, in r²SCAN at the searches' cutoff, in our DFT code, 2 runs (106 atoms): 237 to 267 s each on one H100.", "a stretch of the search for hops, in r²SCAN at the searches' cutoff, in our DFT code, 4 runs (106 atoms): 609 to 1,112 s each on one H100.", "searches for saddles and their ends with a learned potential, and not DFT, 4 runs (106 atoms): 856 to 1,073 s each on one shared H100.", "single points in r²SCAN, with the search for lower states, in our DFT code, 8 runs (105 to 106 atoms): 134 to 800 s each on 8 vCPUs (AMD EPYC 9755).", "single points in r²SCAN, then r²SCAN+rVV10, then PBEsol, with the search for lower states, in our DFT code, 4 runs (106 atoms): 293 to 326 s each on 8 vCPUs (AMD EPYC 9755).", "single points in HSE06, then DD-PBE0, with the search for lower states, in our DFT code, 4 runs (106 atoms): 25 to 38 s each on one H100.", "relaxations of the film with the guest taken out, in r²SCAN at the searches' cutoff, in our DFT code, 2 runs (105 atoms): 660 to 897 s each on 4 vCPUs (AMD EPYC 9755)."]}